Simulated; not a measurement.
{"formula": "VNi2", "space_group": "Immm", "property": "phonon-limited electrical resistivity", "method": {"name": "Harmonic phonons and their coupling to the electrons by linear response in r²SCAN, without spin–orbit coupling, and then the Boltzmann equation, whose result our own script scales to the converged plasma energy", "program": "dft", "known_error": "In our tests it gave 0.35 to 1.6 times the measured resistivities of 37 compounds, and typically 0.85 times."}, "notes": ["The mesh of phonons stands for a supercell 13 Å wide. The electrons' smearing of 0.4 eV, with which the phonons were calculated, can hide a weak charge-density wave. For the sums over the Fermi surface, the phonons and their coupling were interpolated onto a much denser mesh.", "The resistivity that is given without an axis is the inverse of the conductivity's mean over directions, the mean free path is a mean too, and the plasma energy a root mean square.", "In our tests on 20 superconductors, λ in r²SCAN was typically 1.5 times the value inferred from experiment."], "caution": "Some of these results are doubtful; see the notes after them.", "structure": {"cell": {"a": 2.501, "b": 3.534, "c": 7.535}, "sites": [["V", "2a", 0, 0, 0], ["Ni", "4i", 0, 0, 0.3318]], "relaxed_in": "r²SCAN", "starting_structure": "a measured one from the Crystallography Open Database"}, "values": {"resistivity_300K_microohm_cm": 14, "resistivity_by_axis_300K_microohm_cm": {"a": 9.2, "b": 13, "c": 41}, "resistivity_rise_300K_percent_per_K": 0.38, "resistivity_77K_microohm_cm": 1.6, "resistivity_of_8nm_wire_along_best_of_three_axes_300K_microohm_cm": 13, "current_weighted_mean_free_path_300K_nm": 5.7, "drude_lifetime_300K_fs": 12, "electronic_thermal_conductivity_by_wiedemann_franz_300K_W_per_m_K": 51, "plasma_energy_eV": 5.4, "plasma_energy_by_axis_eV": {"a": 7.0, "b": 5.4, "c": 3.2}, "root_mean_square_fermi_speed_1e6_m_per_s": 0.39, "states_of_both_spins_at_fermi_level_per_eV_per_atom": 0.81, "electron_phonon_coupling_lambda": 0.38, "transport_electron_phonon_coupling": 0.44, "phonon_energy_below_which_half_of_the_transport_coupling_lies_meV": 24, "phonon_energy_below_which_half_of_the_resistivity_at_77K_lies_meV": 20}, "ground_state": {"method": "r²SCAN", "program": "dft", "energy_above_hull_meV_per_atom": 0, "magnetic_order": "none"}, "notes_on_the_results": {"notes": ["In μΩ cm, the resistivity is 1207 times the transport coupling, λ_tr, over the square of the plasma energy in eV, times 0.92 for how fully 300 K excites the phonons, and times 0.87 for the rest: the current favours the states that scatter least, and the bands change within kT of the Fermi level. The rise with temperature and the value at 77 K are by Ziman's formula, which at 77 K lay 10 to 80% above the full Boltzmann equation in our tests.", "The wire is a square one along a, the best of three directions at right angles, whose walls scatter every electron diffusely. Wires in other directions may differ: in our two tests on cubic metals, they gave up to 7% more in NiAl, and about twice as much in ReO₃.", "The mean free path isn't scaled to the converged plasma energy, and its convergence with the mesh for the Fermi surface wasn't checked. With an eighth of the points on the mesh for the Fermi surface, the resistivity comes out within 1%, and the wire's differs by 1%. The full mesh's density of states is within 3% of the converged one. The phonons' own mesh wasn't refined. At q = (0, 0.5, 0.5) and q = (0.5, 0.5, 0) in the reciprocal axes of the cell that is given, where a distortion would double the primitive cell, the phonons are merely interpolated, so an instability there could be missed."]}, "run_times": {"this_property": ["r²SCAN single point (3 atoms, 243 k-points): 6 s on 4 vCPUs (AMD EPYC).", "r²SCAN relaxation (3 atoms, 1,125 k-points, 6 steps): 8 s on 4 vCPUs (AMD EPYC).", "r²SCAN relaxation (3 atoms, 6,561 k-points, 7 steps): 15 s on 16 vCPUs (AMD EPYC).", "r²SCAN DFPT electron–phonon coupling with its ground state, Boltzmann resistivity and Eliashberg equations (3 atoms, 1,296 k-points, 48-point q-mesh, 24,576-point fine k- and q-mesh): 63 min on 60 vCPUs (Intel Xeon).", "Together these used 63 vCPU-hours."]}}